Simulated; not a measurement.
{"formula": "SrMgAl2Sn", "space_group": "Imm2", "property": "relaxed structure and formation energy", "method": {"name": "r²SCAN", "program": "dft", "known_error": "On alloys and other crystals with few anions or none in our tests, it missed measured formation enthalpies by 0.05 eV per atom and volumes by 1.5% on average. Its competing phases and elements may have used any of our builds. Put on one zero, their energies agreed within 0.13 meV per atom in nine of ten, but about one magnetic run in fifty ended in another state."}, "notes": ["A learned potential took the relaxation's first steps, and DFT finished it. No distortion of lower symmetry was looked for, except any that an order of spins or orbitals brings, so the crystal may be unstable against one.", "The values with spin–orbit coupling rest on a further run, with no atom moved. All the others leave it out.", "The hull is built from a list of measured and predicted phases of these elements, in the same method. Most of those were relaxed by a learned potential and then loosely by DFT, which in a few left the potential's cell as it was.", "The states at the Fermi level are averaged over about 0.1 eV.", "A label such as Al1 counts that element's sites, in the structure's order.", "The formation energy is relative to fcc Sr (ferromagnetic in r²SCAN, unlike the real metal; the moments lower that metal by about 8 meV per Sr atom), hcp Mg, fcc Al and grey Sn.", "Our list of phases has no other structure of this formula, so none was compared.", "r²SCAN puts grey tin, the reference for Sn, about 0.1 eV per atom too far below white tin, the metal (against the real difference in Mehl et al., arXiv:2010.07168). So a metal's formation energy can be about 0.1 eV too high for each Sn atom, as our fit to measured intermetallics also finds, with a wide scatter. That changes its energy above the hull only where elemental Sn is a competing phase."], "structure": {"cell": {"a": 4.602, "b": 4.637, "c": 11.762}, "sites": [["Sr", "2a", 0, 0, 0], ["Mg", "2b", 0, 0.5, 0.254], ["Al", "2a", 0, 0, 0.3808], ["Al", "2b", 0, 0.5, 0.7588], ["Sn", "2a", 0, 0, 0.611]], "relaxed_in": "r²SCAN", "before_relaxation": {"source": "a calculated one from the Alexandria database", "space_group": "Imm2", "cell": {"a": 4.615, "b": 4.657, "c": 11.83}, "sites": [["Sr", "2a", 0, 0, 0], ["Mg", "2b", 0, 0.5, 0.2555], ["Al", "2a", 0, 0, 0.3813], ["Al", "2b", 0, 0.5, 0.7594], ["Sn", "2a", 0, 0, 0.6116]]}}, "values": {"formation_energy_eV_per_atom": -0.316, "energy_above_hull_meV_per_atom": 84, "cohesive_energy_eV_per_atom": 3.11, "band_gap_eV": 0.0, "states_at_fermi_level_per_eV_per_atom": 0.29, "unenhanced_sommerfeld_coefficient_mJ_per_K2_per_mol_of_atoms": 0.68, "density_g_per_cm3": 3.77, "volume_Å3_per_atom": 25.1, "magnetic_order": "none", "formation_energy_with_spin_orbit_eV_per_atom": -0.317, "band_gap_with_spin_orbit_eV": 0.0, "states_at_fermi_level_with_spin_orbit_per_eV_per_atom": 0.28, "dimensions_of_bonding": 3, "is_polar": true, "nearest_neighbours_Å": {"Al–Al": 2.71, "Al–Sn": 2.71, "Mg–Al": 2.76, "Sr–Sn": 3.52}, "neighbours": {"Sr": "4 Sn at 3.52 Å, 8 Al (4 at 3.55, 2 at 3.66 and 2 at 3.82 Å) and 4 Mg (2 at 3.70 and 2 at 3.78 Å)", "Mg": "6 Al (2 at 2.76 and 4 at 3.27 Å), 2 Sn at 2.85 Å and 4 Sr (2 at 3.70 and 2 at 3.78 Å) [distorted cuboctahedron]", "Al1": "1 Sn at 2.71 Å, 2 Al at 2.71 Å, 2 Mg at 2.76 Å and 4 Sr at 3.55 Å", "Al2": "2 Al at 2.71 Å, 2 Sn at 2.90 Å, 4 Mg at 3.27 Å and 4 Sr (2 at 3.66 and 2 at 3.82 Å) [distorted cuboctahedron]", "Sn": "3 Al (1 at 2.71 and 2 at 2.90 Å), 2 Mg at 2.85 Å and 4 Sr at 3.52 Å"}, "lowest_mixture_of_other_formulas": [{"formula": "SrMgSn", "space_group": "Pnma", "share_of_atoms": 0.6, "formation_energy_eV_per_atom": -0.667, "structure_is_from": "the Materials Project"}, {"formula": "Al", "share_of_atoms": 0.4}], "energy_above_that_mixture_meV_per_atom": 84}, "notes_on_the_results": {"notes": ["No moments survive from a start with parallel spins.", "Its electrons could fill whole bands, but these overlap the next by at least 0.87 eV."]}, "run_times": {"relaxation_and_ground_state": ["The learned potential PET-MAD, first guess at the structure, which DFT may not use (5 atoms): 12 s on 4 vCPUs (AMD EPYC).", "r²SCAN single point, 4 runs (5 atoms): from 17 s (243 k-points, light settings) to 41 s (864 k-points) on 4 vCPUs (Intel Xeon), summing to 1.7 min.", "r²SCAN relaxation (5 atoms, 288 k-points, 5 steps): 35 s on 4 vCPUs (Intel Xeon).", "r²SCAN relaxation (5 atoms, 864 k-points, 6 steps): 11 s on 16 vCPUs (AMD EPYC).", "r²SCAN single point with band energies (5 atoms, 432 k-points, bands at 258 k-points): 43 s on 4 vCPUs (Intel Xeon).", "r²SCAN single point with density of states (5 atoms, 147 k-points, 1,176-point k-mesh for the density of states): 21 s on 4 vCPUs (Intel Xeon).", "r²SCAN+SOC single point with density of states (5 atoms, 147 k-points, 1,176-point k-mesh for the density of states): 16 s on 16 vCPUs (AMD EPYC).", "Together these used 21 vCPU-minutes."]}}